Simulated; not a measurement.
{"property": "binding of a point defect to a dislocation", "host": "Si", "host_structure": "diamond-cubic", "dislocation": "30° Shockley partial", "burgers_vector": "1/6⟨112⟩, 2.22 Å long", "line": "⟨110⟩", "glide_plane": "{111}", "form": "glide set, with its core atoms paired along the line", "defect": "interstitial Fe", "series": ["Interstitials at the 30° Shockley partial in Si, by defect", "Interstitial Fe at the dislocations of Si, by dislocation", "Interstitial Fe at the 30° Shockley partial in diamond-cubic elements, by host"], "definition": "The defect's energy in the perfect crystal less that at its best place found at the core, each over the same cell without it, so that a positive value means attraction. The defect is defined by the atoms added and removed, and may take any shape. The main value has the Fermi level at the middle of each method's own gap, and on each side the charge that HSE06 makes stable there, among those found. The cores' own bands keep their filling.", "cell": "A periodic cell of 576 atoms, 15.4 Å long along the line, has two straight dislocations of opposite sign, joined by a ribbon of intrinsic stacking fault. Each lies 18 Å from the nearest other, and the cell was strained to cancel its mean stress, except along the line. One dislocation takes the defect.", "method": "Plane-wave PAW DFT in our DFT code, at 0 K, with no vibrations or spin–orbit coupling. Every run has a cutoff of 330 eV (the middle of its fade, and below the program's default for many elements) and Gaussian smearing of 0.01 eV. r²SCAN relaxed the structures, at its own lattice. The values in HSE06 and a dielectric-dependent r²SCAN hybrid (8.5% exact exchange, which is 1/ε∞ in r²SCAN) are single points on those. Each supercell's energy follows our DFT code's search for lower electronic states, magnetic ones included. The reference is a perfect supercell of 576 atoms with the same length along the line. Forces are under 0.02 eV/Å, at the k-point (¼, ¼, ¼). Charged cells have Kumagai and Oba's correction, with r²SCAN's static permittivity (a mean of 11.7), and the two cells are aligned by the potential at the atoms farthest from the cores. A charge counts only where our own test finds its carriers bound to the defect, and not spread through the cell or along a core. A carrier that only a hybrid's own relaxation would trap is missed.", "search": "At the core the learned potential PET-OMat made 96 relaxations, from unlike hollows and other places and from random leaps. At each charge of the main search another learned potential relaxed 76 starts. In 120 more in all, the interstitial had changed places with a near atom. DFT relaxed 25 structures: the lowest of those, and at other charges its own lowest, and some for their likeness to the crystal's best. The perfect crystal was searched likewise, with 5 in DFT. At the charge +1 HSE06 prefers a state at the core whose place or spin is like the crystal's, and which lies 0.04 eV above r²SCAN's best in r²SCAN, so every method takes that one.", "known_errors": "This kind of calculation missed its small check against measurements. In Si, r²SCAN binds neutral O 44% and neutral B 90% more strongly than measured, and neutral Au 53% more weakly, though measurements average over sites. A weaker check of sites, mostly against images of nitride alloys, passed with 9 of 10: in eight cases in GaN, AlN and diamond (four from one experiment) r²SCAN puts the solute on the observed side of the core, as its size alone would, and in GaN it picks the dislocation that gathers more Al, but not the one that gathers more Mg. Binding energies in other hosts, and the charge levels, are unchecked. In 15 repeats, a cell with 1.8 times the atoms changed r²SCAN's binding by 0.025 eV (3%) on average, and by up to 0.08 eV (20%) for a charged dopant in GaAs. In 5, a longer line changed it by 0.016 eV (1%) on average. In 29 random cases, two searches from different seeds, one twice as wide and neither with exchanges of atoms, gave main values within 0.05 eV in 25. For a vacancy and an interstitial in SiC they differed by 0.6 and 0.7 eV (19 and 66%). In 6 cases the energy at some charge differed by over 0.1 eV, so the other charges and the levels are less sure. On 67 bindings in 14 semiconductors, r²SCAN in VASP differed by 0.024 eV (2%) on average, and at most by 0.18 eV (43%), for Cu in InP. That leaves out five in which VASP ended in another spin state, and those in which it gave no value. In 58 tests of r²SCAN, PBEsol and RPBE on small cells, these settings gave forces within 0.5% of those at 600 eV with the default cores.", "doubts": ["Some of these results are doubtful; see the notes after them."], "charge": {"at_the_core": 1, "in_the_perfect_crystal": 1}, "binding_energy_eV": {"r²SCAN": 0.14, "HSE06": 0.11, "dielectric-dependent r²SCAN hybrid": 0.13}, "agreement": "All find attraction. They span 0.03 eV, or 24% of their mean size.", "by_charge": {"+2": {"r²SCAN at the core": "leaves holes in a band", "r²SCAN in the perfect crystal": "leaves holes in a band"}, "+1": {"r²SCAN at the core": "10 Si at 2.37–2.79 Å, 3.0 μB", "r²SCAN in the perfect crystal": "10 Si at 2.41–2.80 Å, 3.0 μB", "binding_eV": {"r²SCAN": 0.14, "HSE06": 0.11}}, "0": {"r²SCAN at the core": "6 Si at 2.28–2.47 Å, 2.0 μB", "r²SCAN in the perfect crystal": "10 Si at 2.39–2.73 Å, 2.0 μB", "binding_eV": {"r²SCAN": 0.27, "HSE06": 0.24}}, "−1": {"r²SCAN at the core": "8 Si at 2.21–2.59 Å, 1.0 μB, but not stable while the clean core is neutral, so the core itself may hold these carriers", "r²SCAN in the perfect crystal": "not calculated"}, "−2": {"r²SCAN at the core": "leaves electrons in a band", "r²SCAN in the perfect crystal": "not calculated"}}, "charge_levels": {"about": "Transitions between the charges that count, in eV above the perfect crystal's valence edge, so with no shallow, hydrogen-like ones. HSE06 has only the charges that r²SCAN makes stable in or near its gap, at the core or in the crystal. The core's are given only within the window in which the clean core stays neutral, as judged by the clean array's bands and by opening a bond to trap two carriers.", "r²SCAN": {"crystal's_gap": 0.77, "in_the_perfect_crystal": {"+1/0": 0.15}, "window": [0.14, 0.73], "at_the_core": "none found", "binding_eV_with_the_Fermi_level_at_the_window's_ends": [0.26, 0.27]}, "HSE06": {"crystal's_gap": 1.15, "in_the_perfect_crystal": {"+1/0": 0.75}, "window": [0.16, 1.11], "at_the_core": {"+1/0": 0.62}, "binding_eV_with_the_Fermi_level_at_the_window's_ends": [0.11, 0.24]}}, "by_place": {"about": "r²SCAN's binding at each unlike place that it relaxed, with the charge 0 there and in the perfect crystal.", "columns": ["x from the core's middle (Å)", "y", "the clean site's volume (% over the crystal's)", "nearest atoms", "binding (eV)"], "rows": [[0.0, -1.3, 3.5, "6 Si at 2.28–2.47 Å", 0.27], [-3.0, -1.7, 2.2, "9 Si at 2.32–2.78 Å", 0.08], [3.1, -1.4, 1.9, "7 Si at 2.22–2.56 Å", 0.07], [1.2, 4.6, -2.4, "10 Si at 2.33–2.76 Å", 0.06], [3.3, -1.4, 0.3, "7 Si at 2.17–2.58 Å", 0.06], [-2.1, 4.6, -1.6, "10 Si at 2.37–2.81 Å", 0.05], [0.6, -4.1, 3.2, "9 Si at 2.33–2.86 Å", 0.02], [-1.1, 1.7, -1.1, "8 Si at 2.23–2.66 Å", -0.02], [-1.1, 1.4, 1.6, "7 Si at 2.23–2.76 Å", -0.11]]}, "structures_in_r²SCAN": {"about": "Of the main states. Atoms are given in Å from the guest, with z along the line, and at the core y normal to {111}. The crystal's nearest neighbours are 2.36 Å apart. An interstitial's clean site is the six nearest atoms of the clean cell. A Löwdin charge depends on its basis, and suits only a comparison of the two places.", "clean_core": {"period_ang": 7.7, "in_7.70_ang_of_line": {"rings_of_3_4_5_or_7_atoms": {"5": 3}, "atoms_without_their_four_usual_neighbours": {}}, "shortest_and_longest_bonds_ang": {"Si–Si": [2.31, 2.46]}, "least_and_greatest_bond_angle_deg": [90, 126]}, "at_the_core": {"ang_from_the_core's_middle": 4.7, "side": "the extra half-plane's (compressed)", "clean_site's_Voronoi_volume_percent_over_the_crystal's": -2.2, "electron's_potential_energy_at_the_clean_site_over_the_far_atoms'_eV": 0.13, "nearest_atoms": "10 Si at 2.37–2.79 Å", "host_atoms_that_moved_over_0.3_bonds": 0, "Lowdin_charge_e": 0.75, "moment_added_to_the_cell_muB": 3.0, "guest's_Hirshfeld_moment_muB": 2.41, "charge_correction_eV": 0.06, "atoms": ["Fe 0.00 0.00 0.00", "Si 1.20 -0.78 1.89", "Si 0.08 2.38 0.02", "Si -2.32 -0.71 0.14", "Si 1.17 -0.78 -1.99", "Si -1.10 -1.53 -1.74", "Si -1.06 -1.53 1.95", "Si -2.20 1.61 0.14", "Si 1.18 1.58 -1.95", "Si 1.18 1.58 1.95", "Si 2.25 -1.64 -0.10", "Si -1.09 -3.78 -1.14", "Si -1.05 -3.78 1.31"]}, "in_the_perfect_crystal": {"nearest_atoms": "10 Si at 2.41–2.80 Å", "host_atoms_that_moved_over_0.3_bonds": 0, "Lowdin_charge_e": 0.77, "moment_added_to_the_cell_muB": 3.0, "guest's_Hirshfeld_moment_muB": 2.46, "charge_correction_eV": 0.06, "atoms": ["Fe 0.00 0.00 0.00", "Si -0.09 -2.41 0.00", "Si -1.21 0.78 -1.94", "Si -1.20 0.78 1.95", "Si 2.29 0.83 0.00", "Si 2.18 -1.55 0.00", "Si 1.08 1.57 -1.91", "Si 1.08 1.57 1.91", "Si -1.19 -1.60 -1.95", "Si -1.19 -1.60 1.95", "Si -2.31 1.58 0.00"]}}, "notes_on_the_results": {"doubts": ["The main values are for the charge and the state that HSE06 prefers at the core. At that charge r²SCAN's own best binds by 0.04 eV more, and it may prefer another charge, so the methods agree more than they otherwise would."]}, "run_times": ["r²SCAN relaxation of the host alone in the dipole's cell, with a search for lower electronic states, in our DFT code (576 atoms): 293 s on 32 vCPUs (AMD EPYC).", "a search of a defect's sites and shapes, with the learned potential PET-OMat, 2 runs (576 atoms): 214 to 245 s each on 16 vCPUs (AMD EPYC, Intel Xeon).", "r²SCAN relaxation of the defect in the dipole's cell, with a search for lower electronic states, in our DFT code, 13 runs (577 atoms): 696 to 1,849 s each on 32 vCPUs (AMD EPYC, Intel Xeon).", "relaxations with a learned potential, and not DFT, 13 runs (577 atoms): 6 to 22 s each on one shared H100.", "r²SCAN relaxation of the defect in the dipole's cell, with a search for lower electronic states, in our DFT code, 12 runs (577 atoms): 48 to 67 s each on one H100.", "HSE06 single point of the defect in the dipole's cell, with a search for lower electronic states, in our DFT code, 4 runs (577 atoms): 80 to 183 s each on one H100.", "HSE06 single point of the host alone in the dipole's cell, with a search for lower electronic states, in our DFT code (576 atoms): 46 s on one H100.", "HSE06 single point of the defect in the dipole's cell, with a search for lower electronic states, in our DFT code (577 atoms): 89 s on one H200.", "r²SCAN relaxation of carriers that the clean core traps, in the dipole's cell, with a search for lower electronic states, in our DFT code, 2 runs (576 atoms): 335 to 360 s each on 32 vCPUs (AMD EPYC).", "dielectric-dependent r²SCAN hybrid single point of the defect in the dipole's cell, with a search for lower electronic states, in our DFT code (577 atoms): 102 s on one H200.", "dielectric-dependent r²SCAN hybrid single point of the host alone in the dipole's cell, with a search for lower electronic states, in our DFT code (576 atoms): 57 s on one H200.", "r²SCAN relaxation of the host alone in the perfect supercell, with a search for lower electronic states, in our DFT code (576 atoms): 321 s on 32 vCPUs (AMD EPYC).", "r²SCAN relaxation of the defect in the perfect supercell, with a search for lower electronic states, in our DFT code, 5 runs (577 atoms): 716 to 1,216 s each on 32 vCPUs (AMD EPYC, Intel Xeon).", "HSE06 single point of the defect in the perfect supercell, with a search for lower electronic states, in our DFT code, 2 runs (577 atoms): 63 to 144 s each on one H200.", "HSE06 single point of the host alone in the perfect supercell, with a search for lower electronic states, in our DFT code (576 atoms): 47 s on one H100.", "dielectric-dependent r²SCAN hybrid single point of the defect in the perfect supercell, with a search for lower electronic states, in our DFT code (577 atoms): 138 s on one H200.", "dielectric-dependent r²SCAN hybrid single point of the host alone in the perfect supercell, with a search for lower electronic states, in our DFT code (576 atoms): 56 s on one H200.", "dielectric-dependent r²SCAN hybrid single point of the defect in the dipole's cell, with a search for lower electronic states, in our DFT code (577 atoms): 144 s on one H100."]}